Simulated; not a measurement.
{"material": "amorphous Sn₀.₇Al₀.₃O₁.₈₅ on InGaAs₂", "family": "amorphous insulators on silicon, germanium and other cubic channels", "design": {"channel": "InGaAs2", "host": "Sn", "guest": "Al", "share": 0.3, "nitrogen": 0}, "what": "one periodic stack of amorphous Sn₀.₇Al₀.₃O₁.₈₅ and InGaAs₂(001), with two interfaces", "formula": "Al16Ga24In24Sn38As40O112", "method": "A stack is periodic, with two abrupt interfaces on InGaAs₂(001), and has no native oxide, interlayer, hydrogen or fixed charge. Both of the channel's faces end in Ga and In. The insulator has just enough extra anions to take the electrons of the faces' cut bonds. The channel is an unstrained, ordered cell of eight atoms, and not a random alloy. The insulator was melted and quenched between the faces by the learned potential PET-MAD, with every mass set to 25 u, under restraints that keep the channel whole, its back bonds free of anions, the anions apart and the film unpolarised. Then r²SCAN relaxed it for up to about eight steps at one k-point, with the channel's inner planes held, and lined up the two sides by the potentials at their atoms. The insulator's edges are medians over 6 cells of the glass alone, which PET-MAD quenched and r²SCAN relaxed. They are from PBE0 with 1/ε∞ of exact exchange, in one snapshot of PET-MAD's zero-point and 300 K vibrations. The channel's edges are HSE06's at r²SCAN's lattice, with the valence edge raised as spin–orbit coupling raises r²SCAN's. The code is our DFT code, but for the channel's lattice and spin–orbit shift and the glass's ε∞, which are VASP's.", "check_against_measurements": {"summary": "This method failed its check, against internal photoemission from one group on 12 channels and photoemission from seven groups on silicon. Between channels, a change in the insulator's conduction edge over the channel's valence edge was 0.68 eV off (root mean square), where 0.5 was allowed and predicting no change gives 0.70. A change of insulator was 0.69 eV off for electrons, against 0.64, and 0.87 for holes, against 0.92. Without silica, both were about twice as far off as predicting no change. Against internal photoemission, the conduction edges of insulators other than silica lay 0.5 eV too low on silicon, on average, and 0.5 eV too high on germanium. Barriers for holes were 0.7 eV too high on average, and Al₂O₃'s and HfO₂'s on silicon 0.9 to 2.3 eV too high. Nine of the alloy channels weren't compared, SiGe among them. The channel's gap, which the barrier for electrons subtracts, is unchecked, as are the density, the permittivity and the bonds.", "properties": {}}, "caveats": ["The potential feels no long-range field, and it sets where the ions near the interface end up, and so the interface's dipole. Melting eight pairs again in r²SCAN moved their mean barriers by up to 0.7 eV, and the standard errors leave that out.", "A stack has a gap if r²SCAN gives it over 0.3 eV at its one k-point. The others are averaged in, and the mean is unsound if they are the majority.", "By our own rule, a cell is partly crystallised if its cations' strongest Bragg peak is over half a perfect crystal's. Glassy ones have 0.15 to 0.4 of it, and some lie between.", "The hybrid's gaps of these glasses can miss those of real films by about 2 eV either way. Silica's is 9.9 eV against a measured 8.9 (Afanas'ev and Stesmans, 2000)."], "this_stack": {"electron_barrier_ev": null, "hole_barrier_ev": null, "r2scan_gap_at_one_k_point_ev": 0.069}, "mean_of_all_stacks": {"electron_barrier_ev": null, "hole_barrier_ev": null, "percent_with_a_gap": 40.0}, "partly_crystallised": false, "strongest_bragg_peak_of_the_cations": 0.282, "mean_atom_of_the_channel_faces": {"bonds_to_insulator_anions": 2.438, "bonds_to_insulator_cations": 0.188, "bonds_along_the_face": 0.0, "share_with_under_four_bonds": 0.0}, "largest_force_left_ev_angstrom": 0.267, "quench_ps": 14.4, "structure_from_learned_potential": {"lattice_angstrom": [[11.782, 0.0, 0.0], [0.0, 11.782, 0.0], [0.0, 0.0, 32.646]], "sites_fractional": [["Ga", 0.9852, 0.9798, 0.455], ["In", 0.2581, 0.2839, 0.4425], ["Ga", 0.9613, 0.5154, 0.4647], ["In", 0.2598, 0.7586, 0.4523], ["Ga", 0.4658, 0.9915, 0.4431], ["In", 0.7876, 0.2556, 0.4565], ["Ga", 0.5028, 0.5051, 0.4544], ["In", 0.7245, 0.7763, 0.4609], ["As", 0.095, 0.3899, 0.4071], ["As", 0.3741, 0.1342, 0.4016], ["As", 0.1113, 0.8691, 0.4069], ["As", 0.3884, 0.6271, 0.4072], ["As", 0.6312, 0.3776, 0.4119], ["As", 0.9009, 0.1266, 0.4061], ["As", 0.6103, 0.8843, 0.4038], ["As", 0.8721, 0.6435, 0.4126], ["Ga", 0.0067, 0.2539, 0.3606], ["In", 0.243, 0.9962, 0.3606], ["Ga", 0.9978, 0.7458, 0.3625], ["In", 0.2482, 0.5001, 0.363], ["Ga", 0.5096, 0.2581, 0.3631], ["In", 0.7556, 0.0073, 0.3622], ["Ga", 0.5005, 0.7521, 0.3612], ["In", 0.7543, 0.5048, 0.3641], ["As", 0.1151, 0.125, 0.3158], ["As", 0.385, 0.375, 0.3158], ["As", 0.1151, 0.625, 0.3158], ["As", 0.385, 0.875, 0.3158], ["As", 0.6151, 0.125, 0.3158], ["As", 0.885, 0.375, 0.3158], ["As", 0.6151, 0.625, 0.3158], ["As", 0.885, 0.875, 0.3158], ["Ga", 0.0, 0.0, 0.2707], ["In", 0.25, 0.25, 0.2707], ["Ga", 0.0, 0.5, 0.2707], ["In", 0.25, 0.75, 0.2707], ["Ga", 0.5, 0.0, 0.2707], ["In", 0.75, 0.25, 0.2707], ["Ga", 0.5, 0.5, 0.2707], ["In", 0.75, 0.75, 0.2707], ["As", 0.1151, 0.375, 0.2256], ["As", 0.385, 0.125, 0.2256], ["As", 0.1151, 0.875, 0.2256], ["As", 0.385, 0.625, 0.2256], ["As", 0.6151, 0.375, 0.2256], ["As", 0.885, 0.125, 0.2256], ["As", 0.6151, 0.875, 0.2256], ["As", 0.885, 0.625, 0.2256], ["Ga", 0.0, 0.25, 0.1804], ["In", 0.25, 0.0, 0.1804], ["Ga", 0.0, 0.75, 0.1804], ["In", 0.25, 0.5, 0.1804], ["Ga", 0.5, 0.25, 0.1804], ["In", 0.75, 0.0, 0.1804], ["Ga", 0.5, 0.75, 0.1804], ["In", 0.75, 0.5, 0.1804], ["As", 0.1151, 0.125, 0.1353], ["As", 0.385, 0.375, 0.1353], ["As", 0.1151, 0.625, 0.1353], ["As", 0.385, 0.875, 0.1353], ["As", 0.6151, 0.125, 0.1353], ["As", 0.885, 0.375, 0.1353], ["As", 0.6151, 0.625, 0.1353], ["As", 0.885, 0.875, 0.1353], ["Ga", 0.9969, 0.0013, 0.0893], ["In", 0.2444, 0.2534, 0.0913], ["Ga", 0.9959, 0.5042, 0.0911], ["In", 0.2633, 0.7408, 0.0902], ["Ga", 0.4952, 0.9982, 0.09], ["In", 0.7582, 0.2482, 0.0882], ["Ga", 0.5027, 0.5044, 0.0888], ["In", 0.7476, 0.7529, 0.0881], ["As", 0.101, 0.3714, 0.0486], ["As", 0.3735, 0.1197, 0.0492], ["As", 0.1202, 0.867, 0.0521], ["As", 0.4035, 0.6336, 0.0402], ["As", 0.6296, 0.3865, 0.0445], ["As", 0.8794, 0.1193, 0.039], ["As", 0.6076, 0.8759, 0.0411], ["As", 0.8986, 0.6402, 0.0463], ["Ga", 0.0174, 0.228, 0.9935], ["In", 0.2202, 0.0061, 0.0012], ["Ga", 0.0175, 0.7736, 0.9909], ["In", 0.2524, 0.4944, 0.0136], ["Ga", 0.4841, 0.2658, 0.0134], ["In", 0.6862, 0.0384, 0.9945], ["Ga", 0.549, 0.7429, 0.982], ["In", 0.7634, 0.529, 0.9994], ["O", 0.8279, 0.7975, 0.6314], ["O", 0.0131, 0.4127, 0.7185], ["O", 0.163, 0.6616, 0.584], ["O", 0.7928, 0.8346, 0.8029], ["O", 0.0961, 0.6414, 0.9778], ["Sn", 0.4715, 0.0876, 0.929], ["O", 0.8716, 0.5513, 0.9418], ["O", 0.897, 0.6389, 0.7326], ["O", 0.8696, 0.3082, 0.8755], ["O", 0.4801, 0.5332, 0.8389], ["O", 0.1302, 0.1337, 0.7889], ["O", 0.3063, 0.0144, 0.9407], ["O", 0.465, 0.0567, 0.4963], ["Sn", 0.9347, 0.8996, 0.6043], ["Sn", 0.4443, 0.3775, 0.8072], ["O", 0.332, 0.1434, 0.7511], ["O", 0.3012, 0.9625, 0.8066], ["O", 0.6392, 0.8816, 0.5104], ["O", 0.6519, 0.0103, 0.8365], ["Sn", 0.7821, 0.204, 0.7524], ["O", 0.7084, 0.8427, 0.709], ["Al", 0.1426, 0.4573, 0.6936], ["O", 0.4623, 0.1478, 0.6864], ["O", 0.6558, 0.6025, 0.8858], ["Sn", 0.7846, 0.9241, 0.7542], ["Al", 0.9008, 0.8458, 0.8383], ["O", 0.0537, 0.5044, 0.8794], ["O", 0.1005, 0.5153, 0.4975], ["O", 0.5123, 0.7785, 0.8405], ["Sn", 0.5909, 0.4405, 0.7246], ["Sn", 0.504, 0.1243, 0.7463], ["Sn", 0.1748, 0.3864, 0.8499], ["O", 0.3226, 0.732, 0.7934], ["Sn", 0.5659, 0.7298, 0.7083], ["O", 0.9839, 0.9956, 0.6574], ["O", 0.055, 0.631, 0.8065], ["Sn", 0.496, 0.9495, 0.8229], ["O", 0.0408, 0.149, 0.7153], ["O", 0.6617, 0.1387, 0.4756], ["O", 0.6694, 0.0749, 0.7467], ["O", 0.3942, 0.8667, 0.4693], ["Sn", 0.3632, 0.3951, 0.9321], ["O", 0.8688, 0.485, 0.8168], ["Sn", 0.4561, 0.9093, 0.5276], ["O", 0.8031, 0.3066, 0.5705], ["Sn", 0.1647, 0.9529, 0.652], ["Sn", 0.7535, 0.0161, 0.5116], ["O", 0.1082, 0.2765, 0.8904], ["Al", 0.5665, 0.7312, 0.8896], ["O", 0.4813, 0.7332, 0.9331], ["O", 0.867, 0.1502, 0.5047], ["O", 0.5719, 0.648, 0.6008], ["Sn", 0.8943, 0.4851, 0.754], ["O", 0.214, 0.1128, 0.6486], ["Al", 0.5711, 0.4779, 0.8786], ["O", 0.6424, 0.0925, 0.5516], ["O", 0.8476, 0.9146, 0.4743], ["O", 0.5305, 0.2976, 0.7598], ["O", 0.902, 0.7054, 0.8656], ["O", 0.9084, 0.7993, 0.9482], ["O", 0.9838, 0.3584, 0.9569], ["O", 0.0923, 0.398, 0.7989], ["O", 0.6079, 0.144, 0.894], ["Al", 0.9655, 0.2746, 0.9114], ["O", 0.0343, 0.8895, 0.8142], ["O", 0.2919, 0.8303, 0.6387], ["O", 0.2654, 0.1139, 0.8605], ["Sn", 0.0519, 0.0004, 0.7579], ["O", 0.142, 0.6082, 0.7005], ["Sn", 0.472, 0.6554, 0.7975], ["Sn", 0.7969, 0.6925, 0.9192], ["Sn", 0.9205, 0.1806, 0.562], ["O", 0.0825, 0.7917, 0.6621], ["O", 0.2942, 0.4273, 0.5624], ["Sn", 0.1332, 0.3852, 0.5396], ["Al", 0.9467, 0.1337, 0.672], ["O", 0.4591, 0.5019, 0.7615], ["O", 0.8725, 0.3945, 0.4877], ["O", 0.3797, 0.3685, 0.9932], ["O", 0.1109, 0.009, 0.8987], ["Al", 0.6356, 0.52, 0.6206], ["O", 0.8728, 0.9513, 0.8759], ["Sn", 0.0804, 0.2764, 0.7558], ["Sn", 0.5712, 0.6234, 0.5384], ["O", 0.5955, 0.5721, 0.6846], ["O", 0.7106, 0.0011, 0.6361], ["O", 0.0782, 0.0074, 0.498], ["Sn", 0.3185, 0.8683, 0.7485], ["Sn", 0.1979, 0.1517, 0.9186], ["Al", 0.6121, 0.0509, 0.602], ["O", 0.3653, 0.625, 0.6323], ["O", 0.914, 0.2942, 0.7777], ["O", 0.9901, 0.8057, 0.5549], ["O", 0.569, 0.8102, 0.6544], ["O", 0.5824, 0.9646, 0.9439], ["O", 0.7301, 0.2357, 0.812], ["Sn", 0.2616, 0.9453, 0.8757], ["O", 0.8641, 0.016, 0.5668], ["Sn", 0.7021, 0.9851, 0.8959], ["Sn", 0.4474, 0.7795, 0.6116], ["O", 0.8219, 0.2047, 0.6928], ["Sn", 0.9598, 0.9741, 0.9296], ["O", 0.467, 0.5119, 0.5128], ["O", 0.0035, 0.4803, 0.5689], ["Al", 0.2833, 0.1331, 0.8056], ["Sn", 0.8422, 0.46, 0.5452], ["Sn", 0.0289, 0.7329, 0.7176], ["Sn", 0.7578, 0.2844, 0.6368], ["Al", 0.843, 0.3322, 0.8258], ["O", 0.099, 0.955, 0.5945], ["Al", 0.6086, 0.1853, 0.8415], ["O", 0.4881, 0.2807, 0.531], ["O", 0.4814, 0.9439, 0.7599], ["O", 0.5192, 0.4194, 0.6205], ["O", 0.5643, 0.3391, 0.8499], ["O", 0.2104, 0.7879, 0.8706], ["O", 0.4489, 0.7466, 0.549], ["Sn", 0.0458, 0.516, 0.9422], ["Sn", 0.2005, 0.6714, 0.6417], ["Sn", 0.3517, 0.4554, 0.6183], ["O", 0.0721, 0.2418, 0.5597], ["Sn", 0.0485, 0.6457, 0.5401], ["O", 0.7454, 0.405, 0.7478], ["Sn", 0.2932, 0.1927, 0.6916], ["O", 0.3637, 0.3103, 0.6525], ["O", 0.6285, 0.6371, 0.4817], ["O", 0.948, 0.8808, 0.7313], ["O", 0.6103, 0.1972, 0.6205], ["O", 0.8955, 0.6059, 0.5126], ["Al", 0.5569, 0.1652, 0.514], ["O", 0.5175, 0.4482, 0.9262], ["O", 0.2111, 0.4606, 0.9511], ["O", 0.4336, 0.9665, 0.8797], ["O", 0.694, 0.5197, 0.564], ["O", 0.2462, 0.3025, 0.5052], ["O", 0.6926, 0.8129, 0.896], ["O", 0.2965, 0.2941, 0.8119], ["O", 0.5076, 0.9403, 0.5895], ["O", 0.617, 0.3171, 0.6853], ["O", 0.4831, 0.1316, 0.8121], ["O", 0.164, 0.1716, 0.9799], ["O", 0.1965, 0.4785, 0.6441], ["Al", 0.713, 0.8664, 0.6539], ["O", 0.7975, 0.0191, 0.9455], ["O", 0.5549, 0.1646, 0.9783], ["O", 0.1548, 0.7503, 0.5041], ["Al", 0.386, 0.3759, 0.5155], ["O", 0.065, 0.9253, 0.9742], ["O", 0.1525, 0.798, 0.7544], ["Al", 0.5113, 0.2728, 0.6506], ["O", 0.203, 0.9728, 0.7171], ["O", 0.3588, 0.2247, 0.9238], ["Sn", 0.1563, 0.7586, 0.8146], ["O", 0.3007, 0.9283, 0.5507], ["O", 0.69, 0.6725, 0.9715], ["O", 0.3934, 0.3889, 0.459], ["O", 0.4003, 0.7553, 0.7151], ["O", 0.7585, 0.45, 0.6387], ["Al", 0.9637, 0.5804, 0.8439], ["O", 0.91, 0.2022, 0.6257], ["O", 0.6062, 0.6878, 0.7647], ["O", 0.3146, 0.4359, 0.8746], ["O", 0.2084, 0.3305, 0.7165], ["O", 0.8829, 0.0616, 0.7673], ["Sn", 0.1428, 0.8986, 0.5371], ["O", 0.9747, 0.1496, 0.9397]]}, "structure_after_r2scan": {"lattice_angstrom": [[11.782, 0.0, 0.0], [0.0, 11.782, 0.0], [0.0, 0.0, 32.646]], "sites_fractional": [["Ga", 0.9806, 0.9729, 0.4553], ["In", 0.2575, 0.2776, 0.4419], ["Ga", 0.9631, 0.501, 0.4637], ["In", 0.2591, 0.7502, 0.4514], ["Ga", 0.4644, 0.9838, 0.4446], ["In", 0.7833, 0.2429, 0.4561], ["Ga", 0.5013, 0.4961, 0.4544], ["In", 0.7239, 0.7645, 0.4605], ["As", 0.0934, 0.3844, 0.4072], ["As", 0.375, 0.1274, 0.4025], ["As", 0.11, 0.8648, 0.4075], ["As", 0.3892, 0.6207, 0.4071], ["As", 0.6305, 0.3707, 0.412], ["As", 0.9004, 0.1199, 0.4056], ["As", 0.609, 0.878, 0.4048], ["As", 0.8744, 0.6372, 0.4133], ["Ga", 0.0032, 0.2509, 0.3602], ["In", 0.241, 0.9934, 0.3609], ["Ga", 0.996, 0.7437, 0.3625], ["In", 0.2457, 0.4977, 0.363], ["Ga", 0.5079, 0.2547, 0.3633], ["In", 0.7519, 0.0027, 0.3625], ["Ga", 0.4987, 0.7495, 0.3611], ["In", 0.7526, 0.5021, 0.3645], ["As", 0.1151, 0.125, 0.3158], ["As", 0.385, 0.375, 0.3158], ["As", 0.1151, 0.625, 0.3158], ["As", 0.385, 0.875, 0.3158], ["As", 0.6151, 0.125, 0.3158], ["As", 0.885, 0.375, 0.3158], ["As", 0.6151, 0.625, 0.3158], ["As", 0.885, 0.875, 0.3158], ["Ga", 0.0, 0.0, 0.2707], ["In", 0.25, 0.25, 0.2707], ["Ga", 0.0, 0.5, 0.2707], ["In", 0.25, 0.75, 0.2707], ["Ga", 0.5, 0.0, 0.2707], ["In", 0.75, 0.25, 0.2707], ["Ga", 0.5, 0.5, 0.2707], ["In", 0.75, 0.75, 0.2707], ["As", 0.1151, 0.375, 0.2256], ["As", 0.385, 0.125, 0.2256], ["As", 0.1151, 0.875, 0.2256], ["As", 0.385, 0.625, 0.2256], ["As", 0.6151, 0.375, 0.2256], ["As", 0.885, 0.125, 0.2256], ["As", 0.6151, 0.875, 0.2256], ["As", 0.885, 0.625, 0.2256], ["Ga", 0.0, 0.25, 0.1804], ["In", 0.25, 0.0, 0.1804], ["Ga", 0.0, 0.75, 0.1804], ["In", 0.25, 0.5, 0.1804], ["Ga", 0.5, 0.25, 0.1804], ["In", 0.75, 0.0, 0.1804], ["Ga", 0.5, 0.75, 0.1804], ["In", 0.75, 0.5, 0.1804], ["As", 0.1151, 0.125, 0.1353], ["As", 0.385, 0.375, 0.1353], ["As", 0.1151, 0.625, 0.1353], ["As", 0.385, 0.875, 0.1353], ["As", 0.6151, 0.125, 0.1353], ["As", 0.885, 0.375, 0.1353], ["As", 0.6151, 0.625, 0.1353], ["As", 0.885, 0.875, 0.1353], ["Ga", 0.9962, 0.0015, 0.089], ["In", 0.2475, 0.2508, 0.0914], ["Ga", 0.9936, 0.5066, 0.091], ["In", 0.2633, 0.7415, 0.0898], ["Ga", 0.4962, 0.9971, 0.0891], ["In", 0.758, 0.2468, 0.0878], ["Ga", 0.5029, 0.5036, 0.0879], ["In", 0.7444, 0.7565, 0.0874], ["As", 0.1056, 0.3758, 0.0482], ["As", 0.3715, 0.1148, 0.0468], ["As", 0.1124, 0.8604, 0.0516], ["As", 0.4036, 0.6348, 0.0371], ["As", 0.6246, 0.3813, 0.0426], ["As", 0.8803, 0.1201, 0.0363], ["As", 0.6017, 0.8734, 0.0375], ["As", 0.8938, 0.6405, 0.0442], ["Ga", 0.0242, 0.239, 0.9973], ["In", 0.2108, 0.0006, 0.0017], ["Ga", 0.0033, 0.7691, 0.9898], ["In", 0.2551, 0.4928, 0.0098], ["Ga", 0.4793, 0.2612, 0.0107], ["In", 0.6815, 0.0377, 0.9911], ["Ga", 0.5336, 0.7333, 0.9766], ["In", 0.7547, 0.5262, 0.999], ["O", 0.8281, 0.7903, 0.6378], ["O", 0.0043, 0.4048, 0.7171], ["O", 0.166, 0.6427, 0.5836], ["O", 0.7943, 0.8053, 0.7992], ["O", 0.0868, 0.644, 0.9714], ["Sn", 0.4642, 0.0832, 0.9259], ["O", 0.8625, 0.5439, 0.9394], ["O", 0.8888, 0.6325, 0.7244], ["O", 0.8665, 0.308, 0.8737], ["O", 0.4709, 0.5385, 0.8353], ["O", 0.1151, 0.1194, 0.7891], ["O", 0.3002, 0.0029, 0.9393], ["O", 0.4639, 0.0438, 0.4988], ["Sn", 0.9362, 0.8821, 0.6061], ["Sn", 0.4117, 0.3819, 0.8112], ["O", 0.3197, 0.142, 0.7515], ["O", 0.3008, 0.9548, 0.802], ["O", 0.6376, 0.8696, 0.5117], ["O", 0.6531, 0.9737, 0.825], ["Sn", 0.7734, 0.2086, 0.7492], ["O", 0.7001, 0.8405, 0.7158], ["Al", 0.1366, 0.4519, 0.6957], ["O", 0.4529, 0.1355, 0.6864], ["O", 0.6479, 0.5989, 0.8816], ["Sn", 0.7414, 0.9328, 0.7673], ["Al", 0.8893, 0.8292, 0.8382], ["O", 0.0479, 0.5004, 0.8759], ["O", 0.102, 0.5, 0.4981], ["O", 0.5043, 0.7701, 0.8303], ["Sn", 0.5779, 0.4392, 0.7313], ["Sn", 0.4925, 0.1337, 0.7467], ["Sn", 0.1595, 0.3799, 0.8477], ["O", 0.2993, 0.7238, 0.7859], ["Sn", 0.5945, 0.7036, 0.709], ["O", 0.9883, 0.9787, 0.6565], ["O", 0.0445, 0.6374, 0.8023], ["Sn", 0.4838, 0.9471, 0.8194], ["O", 0.0303, 0.1285, 0.7175], ["O", 0.6594, 0.127, 0.4772], ["O", 0.657, 0.0843, 0.7445], ["O", 0.3948, 0.8555, 0.4697], ["Sn", 0.3513, 0.3836, 0.9283], ["O", 0.8665, 0.4808, 0.813], ["Sn", 0.4557, 0.8936, 0.5285], ["O", 0.8093, 0.2866, 0.569], ["Sn", 0.1741, 0.9418, 0.6475], ["Sn", 0.7505, 0.0027, 0.5125], ["O", 0.101, 0.2699, 0.8877], ["Al", 0.5567, 0.7269, 0.8816], ["O", 0.4724, 0.7323, 0.9256], ["O", 0.8666, 0.133, 0.5044], ["O", 0.5757, 0.6294, 0.602], ["Sn", 0.8875, 0.4847, 0.7505], ["O", 0.1898, 0.1108, 0.6465], ["Al", 0.5555, 0.4821, 0.8766], ["O", 0.6417, 0.0812, 0.5539], ["O", 0.8436, 0.9047, 0.4737], ["O", 0.5174, 0.3024, 0.7689], ["O", 0.8947, 0.6944, 0.8653], ["O", 0.8907, 0.7957, 0.946], ["O", 0.9817, 0.3514, 0.9552], ["O", 0.0898, 0.3969, 0.7943], ["O", 0.6005, 0.1266, 0.8843], ["Al", 0.9587, 0.2678, 0.9102], ["O", 0.0207, 0.8835, 0.8161], ["O", 0.2977, 0.8112, 0.6368], ["O", 0.2509, 0.0886, 0.8596], ["Sn", 0.0194, 0.9902, 0.7634], ["O", 0.1362, 0.6065, 0.7023], ["Sn", 0.453, 0.6461, 0.7882], ["Sn", 0.7834, 0.6841, 0.9175], ["Sn", 0.9277, 0.1574, 0.5605], ["O", 0.0836, 0.7828, 0.6587], ["O", 0.2933, 0.4138, 0.5636], ["Sn", 0.1348, 0.3709, 0.54], ["Al", 0.9467, 0.1142, 0.6716], ["O", 0.4124, 0.4908, 0.7602], ["O", 0.8719, 0.3807, 0.4869], ["O", 0.3709, 0.3586, 0.989], ["O", 0.1032, 0.9805, 0.8982], ["Al", 0.6321, 0.5017, 0.6253], ["O", 0.8618, 0.9426, 0.8725], ["Sn", 0.073, 0.2648, 0.7549], ["Sn", 0.576, 0.6049, 0.5395], ["O", 0.5999, 0.5513, 0.6816], ["O", 0.7085, 0.9937, 0.6386], ["O", 0.0712, 0.9959, 0.4999], ["Sn", 0.3252, 0.8683, 0.7454], ["Sn", 0.1757, 0.135, 0.9162], ["Al", 0.6085, 0.0387, 0.6041], ["O", 0.3672, 0.6083, 0.6345], ["O", 0.9106, 0.2805, 0.7777], ["O", 0.9888, 0.7853, 0.5578], ["O", 0.5745, 0.7935, 0.6572], ["O", 0.577, 0.9623, 0.9399], ["O", 0.7198, 0.2407, 0.8107], ["Sn", 0.261, 0.9258, 0.8816], ["O", 0.8633, 0.996, 0.5673], ["Sn", 0.6945, 0.9773, 0.8913], ["Sn", 0.4555, 0.7603, 0.6127], ["O", 0.8217, 0.1929, 0.6904], ["Sn", 0.9472, 0.9649, 0.928], ["O", 0.4663, 0.5007, 0.5135], ["O", 0.0037, 0.4631, 0.5694], ["Al", 0.2656, 0.1176, 0.8053], ["Sn", 0.8441, 0.4437, 0.5444], ["Sn", 0.0184, 0.7385, 0.7148], ["Sn", 0.7638, 0.2621, 0.632], ["Al", 0.8384, 0.3291, 0.8239], ["O", 0.099, 0.9444, 0.5922], ["Al", 0.5934, 0.2048, 0.838], ["O", 0.4886, 0.2705, 0.5317], ["O", 0.4815, 0.9499, 0.7566], ["O", 0.5153, 0.4031, 0.6225], ["O", 0.5425, 0.3423, 0.8517], ["O", 0.2124, 0.7742, 0.8662], ["O", 0.4554, 0.7314, 0.5502], ["Sn", 0.0369, 0.5121, 0.9399], ["Sn", 0.2008, 0.6576, 0.6415], ["Sn", 0.3479, 0.44, 0.6198], ["O", 0.0757, 0.225, 0.5578], ["Sn", 0.0499, 0.6294, 0.5401], ["O", 0.7445, 0.3939, 0.7448], ["Sn", 0.2827, 0.1724, 0.6901], ["O", 0.3559, 0.2936, 0.6519], ["O", 0.631, 0.6247, 0.4828], ["O", 0.9311, 0.878, 0.7304], ["O", 0.6078, 0.1865, 0.6239], ["O", 0.8974, 0.5906, 0.5129], ["Al", 0.5557, 0.1529, 0.5159], ["O", 0.4974, 0.4559, 0.9237], ["O", 0.2048, 0.459, 0.9462], ["O", 0.4317, 0.9537, 0.8774], ["O", 0.6972, 0.5004, 0.5648], ["O", 0.2479, 0.2918, 0.505], ["O", 0.683, 0.8065, 0.8907], ["O", 0.2772, 0.2755, 0.8132], ["O", 0.5072, 0.9257, 0.5915], ["O", 0.5913, 0.3073, 0.695], ["O", 0.4811, 0.1256, 0.8118], ["O", 0.1577, 0.1649, 0.9776], ["O", 0.1935, 0.472, 0.6465], ["Al", 0.7141, 0.8631, 0.6595], ["O", 0.7886, 0.0263, 0.94], ["O", 0.5488, 0.1666, 0.972], ["O", 0.1501, 0.7363, 0.5032], ["Al", 0.3864, 0.3647, 0.5156], ["O", 0.047, 0.9217, 0.9744], ["O", 0.1407, 0.834, 0.7507], ["Al", 0.5067, 0.2639, 0.6539], ["O", 0.2626, 0.9653, 0.7011], ["O", 0.3448, 0.2143, 0.9175], ["Sn", 0.1484, 0.7647, 0.8105], ["O", 0.2986, 0.9105, 0.5503], ["O", 0.676, 0.6631, 0.9679], ["O", 0.3931, 0.3803, 0.4592], ["O", 0.4405, 0.737, 0.7315], ["O", 0.7538, 0.4235, 0.6403], ["Al", 0.9593, 0.5772, 0.8405], ["O", 0.9149, 0.1797, 0.6241], ["O", 0.6086, 0.6035, 0.7602], ["O", 0.3078, 0.4293, 0.8676], ["O", 0.1956, 0.3155, 0.7142], ["O", 0.8593, 0.0569, 0.772], ["Sn", 0.1406, 0.8837, 0.536], ["O", 0.9813, 0.1363, 0.9313]]}, "definitions": "The barrier for holes is the channel's valence edge less the insulator's, and that for electrons is the insulator's conduction edge less the channel's. By our own rule, the glass's valence edge passes over one filled level for every 20 anions, which in oxides usually puts it 0.2 to 0.7 eV under the highest, and with nitrogen can put it further. Its conduction edge passes over up to as many empty levels that are spread over fewer than ten atoms.", "notes_on_the_results": {"why_null": "Most of this design's stacks have no gap, so charge can cross their interfaces and pin the line-up. The mean barriers are left null, as are those of each stack with no gap."}, "run_times": ["r²SCAN and HSE06 on the channel's crystal in our DFT code (8 atoms): 279 s on 16 vCPUs (AMD EPYC).", "melt, quench and vibrations of the glass with PET-MAD, 6 runs (114 atoms): 1,437 to 2,734 s each on 4 vCPUs (AMD EPYC, Intel Xeon).", "r²SCAN relaxation of the glass in our DFT code, 6 runs (114 atoms): 235 to 470 s each on 16 vCPUs (AMD EPYC, Intel Xeon).", "levels of the glass in our DFT code, once with HSE06 and twice with dielectric-dependent PBE0, 6 runs (114 atoms): 297 to 503 s each on 16 vCPUs (AMD EPYC, Intel Xeon).", "melt and quench of the insulator on the channel with PET-MAD, 10 runs (254 atoms): 632 to 1,002 s each on 16 vCPUs (Intel Xeon).", "r²SCAN relaxation of the stack in our DFT code, 10 runs (254 atoms): 338 to 625 s each on 16 vCPUs (AMD EPYC, Intel Xeon)."]}